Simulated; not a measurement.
{"material": "Na(110) on TiSi(110) (FeB structure)", "family": "metal films on silicides and a germanide", "design": {"metal": "Na(110)", "substrate": "TiSi(110)"}, "interface": "Na(110) on TiSi(110) (FeB structure)", "metal_structure": "bcc", "model": "A clean film on a clean face, at 0 K. It is strained to a common cell with at least six of its atoms to a layer, and never to a smaller one or a multiple of that, even where the two lattices match, so it usually meets the face at many different sites. The work of adhesion is the work to part them, or twice the metal's surface energy if that is less. The contact angle follows from it by the Young–Dupré equation.", "method": "r²SCAN+rVV10 with PAW at 450 eV, in the DFT code. The learned potential PET-MAD searched for the face's reconstruction and the film's placing, and DFT relaxed the lowest that it found, with the ceramic's lower half held and the film's outer layers rigid. There is no dipole correction. Each material's crystal and surface energy, and an insulator's band edges, were calculated once beforehand, and aren't among this design's timed runs.", "check_against_measurements": {"summary": "No measurement of wetting was found for these crystals, so the values are unchecked. On insulating oxides and halides, the same method's changes were 0.73 J/m² off, against 0.84 for predicting none.", "properties": {}}, "caution": "Some of these results are doubtful; see the notes after them.", "work_of_adhesion_J_per_m2": 0.53, "work_to_part_J_per_m2": 1.1, "work_to_part_before_sides_relax_J_per_m2": 1.22, "work_to_part_by_PET_MAD_J_per_m2": 0.93, "given_back_as_sides_relax_J_per_m2": {"film": 0.1, "ceramic": 0.02}, "contact_angle_degrees": 0, "metal_surface_energy_J_per_m2": 0.26, "ceramic_surface_energy_mean_of_both_faces_J_per_m2": 2.13, "first_layer_above_highest_ceramic_atom_angstrom": 2.14, "first_layer_to_nearest_ceramic_atom": {"Na–Ti": {"least_angstrom": 3.1, "mean_angstrom": 3.26, "film_atoms": 6, "film_atoms_near_the_least": 6, "near_means_within_angstrom": 0.35}, "Na–Si": {"least_angstrom": 2.91, "mean_angstrom": 3.05, "film_atoms": 6, "film_atoms_near_the_least": 6, "near_means_within_angstrom": 0.35}}, "in_the_top_angstrom_of_a_cell_of_the_bare_face": "2 Ti and 2 Si", "area_angstrom2": 74.1, "film_principal_strains": [0.0199, -0.0336], "angle_as_laid_between_film_shortest_in_plane_bond_and_face_shortest_repeat_degrees": 20.5, "k_mesh": [4, 3, 1], "crystals": ["TiSi is indexed in Pnma, with a = 6.490 Å, b = 3.627 Å, c = 4.982 Å, as DFT relaxed it. It started from the Materials Project's entry mp-7092, which PET-MAD relaxed first."], "structure_relaxed_by_PET_MAD": {"cell_angstrom": [[-7.435, 0.0, 0.0], [0.0, -9.964, 0.0], [0.0, 0.0, 30.842]], "elements": ["Ti", "Ti", "Si", "Si", "Si", "Si", "Ti", "Ti", "Ti", "Ti", "Si", "Si", "Si", "Si", "Ti", "Ti", "Ti", "Ti", "Si", "Si", "Si", "Si", "Ti", "Ti", "Ti", "Ti", "Si", "Si", "Si", "Si", "Ti", "Ti", "Ti", "Ti", "Si", "Si", "Si", "Si", "Ti", "Ti", "Ti", "Ti", "Si", "Si", "Si", "Si", "Ti", "Ti", "Na", "Na", "Na", "Na", "Na", "Na", "Na", "Na", "Na", "Na", "Na", "Na", "Na", "Na", "Na", "Na", "Na", "Na", "Na", "Na", "Na", "Na", "Na", "Na"], "positions_angstrom": [[-4.183, -4.445, 5.5], [-4.183, -9.427, 5.5], [-3.343, -1.948, 5.557], [-3.343, -6.93, 5.557], [-6.635, -4.239, 5.789], [-6.635, -9.221, 5.789], [-5.826, -1.857, 6.436], [-5.826, -6.839, 6.436], [-1.314, -3.104, 6.877], [-1.314, -8.086, 6.877], [-0.588, -0.672, 7.066], [-0.588, -5.654, 7.066], [-3.753, -3.157, 7.554], [-3.753, -8.139, 7.554], [-3.01, -0.61, 7.901], [-3.01, -5.592, 7.901], [-5.887, -4.337, 8.375], [-5.887, -9.319, 8.375], [-5.128, -1.748, 8.849], [-5.128, -6.729, 8.849], [-0.9, -4.26, 9.093], [-0.9, -9.242, 9.093], [-0.153, -1.851, 9.51], [-0.153, -6.833, 9.51], [-3.007, -3.116, 10.036], [-3.009, -8.098, 10.034], [-2.281, -0.679, 10.401], [-2.278, -5.658, 10.4], [-5.47, -3.239, 10.652], [-5.476, -8.222, 10.65], [-4.706, -0.645, 11.163], [-4.696, -5.626, 11.162], [-0.15, -4.361, 11.57], [-0.165, -9.338, 11.58], [-6.864, -1.825, 11.944], [-6.857, -6.796, 11.937], [-2.541, -4.281, 12.448], [-2.578, -9.27, 12.438], [-1.865, -1.837, 12.614], [-1.853, -6.83, 12.599], [-4.757, -3.121, 13.069], [-4.785, -8.098, 13.073], [-3.986, -0.717, 13.778], [-3.904, -5.714, 13.762], [-7.267, -3.07, 13.986], [-7.269, -7.984, 13.986], [-6.486, -0.515, 13.973], [-6.36, -5.503, 13.96], [-9.337, -11.844, 15.919], [-12.899, -12.411, 16.347], [-12.102, -15.691, 16.749], [-9.907, -18.516, 15.518], [-8.906, -15.131, 15.699], [-13.751, -18.632, 16.688], [-7.908, -10.528, 19.281], [-11.547, -10.365, 19.163], [-10.531, -13.715, 19.331], [-9.204, -17.09, 19.171], [-14.34, -13.913, 19.261], [-12.9, -17.127, 19.732], [-9.267, -12.054, 22.365], [-12.985, -12.054, 22.365], [-11.746, -15.375, 22.365], [-10.507, -18.696, 22.365], [-8.028, -15.375, 22.365], [-14.224, -18.696, 22.365], [-8.028, -10.393, 25.342], [-11.746, -10.393, 25.342], [-10.507, -13.714, 25.342], [-9.267, -17.035, 25.342], [-14.224, -13.714, 25.342], [-12.985, -17.035, 25.342]]}, "structure_relaxed_by_DFT": {"cell_angstrom": [[-7.435, 0.0, 0.0], [0.0, -9.964, 0.0], [0.0, 0.0, 30.842]], "elements": ["Ti", "Ti", "Si", "Si", "Si", "Si", "Ti", "Ti", "Ti", "Ti", "Si", "Si", "Si", "Si", "Ti", "Ti", "Ti", "Ti", "Si", "Si", "Si", "Si", "Ti", "Ti", "Ti", "Ti", "Si", "Si", "Si", "Si", "Ti", "Ti", "Ti", "Ti", "Si", "Si", "Si", "Si", "Ti", "Ti", "Ti", "Ti", "Si", "Si", "Si", "Si", "Ti", "Ti", "Na", "Na", "Na", "Na", "Na", "Na", "Na", "Na", "Na", "Na", "Na", "Na", "Na", "Na", "Na", "Na", "Na", "Na", "Na", "Na", "Na", "Na", "Na", "Na"], "positions_angstrom": [[-4.183, -4.445, 5.5], [-4.183, -9.427, 5.5], [-3.343, -1.948, 5.557], [-3.343, -6.93, 5.557], [-6.635, -4.239, 5.789], [-6.635, -9.221, 5.789], [-5.826, -1.857, 6.436], [-5.826, -6.839, 6.436], [-1.314, -3.104, 6.877], [-1.314, -8.086, 6.877], [-0.588, -0.672, 7.066], [-0.588, -5.654, 7.066], [-3.753, -3.157, 7.554], [-3.753, -8.139, 7.554], [-3.01, -0.61, 7.901], [-3.01, -5.592, 7.901], [-5.887, -4.337, 8.375], [-5.887, -9.319, 8.375], [-5.128, -1.748, 8.849], [-5.128, -6.729, 8.849], [-0.9, -4.26, 9.093], [-0.9, -9.242, 9.093], [-0.153, -1.851, 9.51], [-0.153, -6.833, 9.51], [-3.012, -3.121, 10.019], [-3.013, -8.104, 10.018], [-2.281, -0.684, 10.406], [-2.279, -5.661, 10.399], [-5.485, -3.237, 10.652], [-5.488, -8.221, 10.648], [-4.723, -0.651, 11.148], [-4.714, -5.632, 11.144], [-0.169, -4.371, 11.591], [-0.181, -9.349, 11.588], [-6.872, -1.838, 11.934], [-6.864, -6.808, 11.927], [-2.582, -4.3, 12.43], [-2.609, -9.291, 12.424], [-1.874, -1.868, 12.604], [-1.868, -6.857, 12.573], [-4.799, -3.147, 13.08], [-4.829, -8.129, 13.08], [-3.99, -0.759, 13.772], [-3.928, -5.763, 13.741], [-7.281, -3.081, 13.965], [-7.315, -8.021, 13.944], [-6.484, -0.542, 13.973], [-6.378, -5.542, 13.97], [-9.265, -11.749, 15.967], [-12.881, -12.412, 16.33], [-12.06, -15.652, 16.694], [-9.922, -18.495, 15.453], [-8.966, -15.086, 15.616], [-13.753, -18.553, 16.622], [-7.867, -10.526, 19.255], [-11.554, -10.366, 19.17], [-10.548, -13.726, 19.338], [-9.203, -17.111, 19.123], [-14.368, -13.964, 19.177], [-12.888, -17.113, 19.683], [-9.27, -12.06, 22.328], [-12.987, -12.06, 22.328], [-11.748, -15.381, 22.328], [-10.509, -18.702, 22.328], [-8.03, -15.381, 22.328], [-14.226, -18.702, 22.328], [-8.03, -10.4, 25.305], [-11.748, -10.4, 25.305], [-10.509, -13.721, 25.305], [-9.27, -17.042, 25.305], [-14.226, -13.721, 25.305], [-12.987, -17.042, 25.305]]}, "work_of_adhesion_is_capped": "The calculated work to part is larger than the metal's own work of cohesion, so the work of adhesion is the latter. The work to part is the interface's, and a margin of under about 0.1 J/m² doesn't settle which would break first.", "notes_on_the_results": {"warnings": ["The first layer's atoms have moved sideways against one another by 0.6 Å in rms, so that layer has turned or rearranged under the rest of the film, and the results are for that structure. In PET-MAD this placing takes 0.93 J/m² to part, against a median of 0.92 for all 16."]}, "run_times": ["search of a film's placings with PET-MAD (72 atoms): 36 s on 16 vCPUs (Intel Xeon).", "r²SCAN+rVV10 relaxation of a slab, 5 runs (24 to 72 atoms): 15 to 148 s each on 16 vCPUs (AMD EPYC)."]}